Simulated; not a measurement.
{"what": "The least recoil energy that knocks Cl off a surface, as in sputtering and in the ion step of plasma atomic layer etching", "surface": "bare Al(111), then modified (added Cl: 3 in the cell, or 3.6 per nm²)", "kick": "It's given to the Cl atom, along the outward normal.", "series": "Other records change the material, its ending, the modifier, its coverage, the kicked atoms or the angle.", "method": "Born–Oppenheimer molecular dynamics in plane-wave PAW DFT, with r²SCAN in VASP, a cutoff of 400 eV and no dipole correction. It has a shifted 2×2 mesh, Gaussian smearing of 0.2 eV, whose free energy it follows, and the PAW files Al and Cl.", "search": "The kicked atoms are given one common velocity, and the rest start still, at 0 K. Velocity Verlet moves them on VASP's forces, with no thermostat and a time step that keeps each move under about 0.1 Å. As bonds stretch, the electrons are solved again from spin-polarised starts, and a lower state is taken. A trial near the threshold then goes back to about where that state became the lower. The energy that it still gains is added to the outward motion of the kicked atoms and their ligands. A trial ends once the leading atom has turned back, or has come clear, with whatever it carries, by 2.5 Å more than the covalent radii's sum and at least 4 Å, or by 0.8 Å less once it's over the whole slab and pulled by under 0.2 eV/Å. One that does neither in 1.6 ps or 700 steps, or that nears the slab's next image, counts as not leaving. One that is clear counts as leaving if it has energy to spare. That is its kinetic energy along the normal, less the binding that remains and the numerical drift of the total energy, of which a hot molecule, or one with atoms that weren't kicked, is charged only its rise's share. The binding comes from the slab and the fragment calculated apart, each neutral and as it stands. Kicks are tried until one that takes it off and one that doesn't lie within 6%. That assumes that a stronger kick never does less, which can fail where the atom runs into others or can take them with it. Where that seemed likely, a weaker kick was tried too.", "limits": "This is one site and one direction, and counts only the first flight. What leaves is taken to be neutral, and the electrons stay in their lowest state that was found. Their total spin is free to change, which a real flight may be too quick for, and would then cost more. There are no vibrations, which would spread the threshold, and no spin–orbit coupling, which would lower it for a heavy open-shell atom. It isn't the ion energy at which sputtering begins, since an ion passes on only part of its energy, and that has to be turned outwards.", "check_against_measurements": "Three thresholds in r²SCAN were checked against electron-beam damage. A threshold's largest part is the energy to free an atom, which was checked by 24 elements' cohesive energies, without zero-point or spin–orbit terms. In r²SCAN those are a mean of 0.36 eV (6%) off, and the differences between elements 0.51 eV (25%), of which 94% have the right sign. The three thresholds meet the marks that were set beforehand, but those differences miss theirs, of 20%, so a comparison between elemental solids is rough. Its bonds to other elements weren't checked.", "slab": "Al₆₀Cl₃, over 83 Å². The slab was cut from the bulk crystal, with 5 atomic layers. The lowest 2 are held at the bulk's places. The modified layer is the lowest, in r²SCAN+rVV10 in our DFT code, of those that learned potentials proposed after 6,577 trial structures. A plasma leaves a layer that is less ordered, and often thicker. Its lattice is r²SCAN+rVV10's, from our DFT code. Its free atoms were relaxed in r²SCAN in VASP, to a largest force of 0.04 eV/Å.", "threshold_in_r²SCAN": {"eV": 4.03, "between_eV": [4.009, 4.139], "found": "where the spare energy vanishes, by interpolation", "the_Cl_leaves_just_above_it_as": "ClAl"}, "the_kicked_atoms": {"about": "In r²SCAN, before the kick. Bonds are judged by distance, up to 1.25 times the covalent radii's sum, but none is counted between a compound's cations, and only one for an H on a non-metal. Bader's charges scatter by about 0.1 e between like atoms.", "kicked_mass_Da": 35.5, "depth_of_the_Cl_under_the_highest_atom_Å": 0.0, "bonds_to_the_rest_Å": {"Cl–Al": [2.12]}, "Bader_charges_e": {"the_kicked_Cl": -0.8, "mean_of_the_atoms_that_hold_it": {"Al": 1.52}}}, "frozen_removal_energy": {"about": "The energy to take the kicked atoms far away with every atom frozen, theirs and the slab's, as single points on the r²SCAN structure. The slab and the free atoms are each neutral, and each the lowest that a few starting spins led to. The other methods start from r²SCAN's electronic states, and only rVV10 has long-range dispersion. Nothing relaxes, so it's more than a desorption energy.", "eV": {"r²SCAN": 4.58, "r²SCAN+rVV10": 4.65, "PBEsol": 4.59, "RPBE": 4.19}, "the_methods": "agree that it costs energy", "spread_eV": 0.46, "spread_%_of_r²SCAN's": 10.0, "moments_in_r²SCAN_μB": {"free Cl": 1, "the slab that is left": 0.02}}, "trials_in_r²SCAN": [{"kick_eV": 3.643, "outcome": "the Cl turned back", "after_fs": 173, "steps_calculated": 53, "highest_rise_Å": 2.37, "drift_of_the_total_energy_%_of_the_kick": 0.3}, {"kick_eV": 3.883, "outcome": "ClAl comes clear, but would fall back", "after_fs": 241, "steps_calculated": 72, "highest_rise_Å": 2.51, "kinetic_energy_along_the_normal_eV": 0.04, "binding_that_remains_eV": 0.11, "spare_eV": -0.07, "drift_of_the_total_energy_%_of_the_kick": -0.4}, {"kick_eV": 4.009, "outcome": "ClAl comes clear, but would fall back", "after_fs": 202, "steps_calculated": 63, "highest_rise_Å": 2.6, "kinetic_energy_along_the_normal_eV": 0.1, "binding_that_remains_eV": 0.11, "spare_eV": -0.01, "drift_of_the_total_energy_%_of_the_kick": -0.1}, {"kick_eV": 4.139, "outcome": "ClAl leaves", "after_fs": 189, "steps_calculated": 61, "highest_rise_Å": 2.69, "kinetic_energy_along_the_normal_eV": 0.17, "binding_that_remains_eV": 0.11, "spare_eV": 0.07, "drift_of_the_total_energy_%_of_the_kick": -0.5}, {"kick_eV": 4.703, "outcome": "ClAl leaves", "after_fs": 160, "steps_calculated": 56, "highest_rise_Å": 3.11, "kinetic_energy_along_the_normal_eV": 0.52, "binding_that_remains_eV": 0.16, "spare_eV": 0.36, "drift_of_the_total_energy_%_of_the_kick": -0.1}, {"kick_eV": 6.071, "outcome": "ClAl leaves", "after_fs": 132, "steps_calculated": 56, "highest_rise_Å": 3.4, "kinetic_energy_along_the_normal_eV": 1.3, "binding_that_remains_eV": 0.06, "spare_eV": 1.25, "drift_of_the_total_energy_%_of_the_kick": -0.2}, {"kick_eV": 6.706, "outcome": "ClAl leaves", "after_fs": 164, "steps_calculated": 64, "highest_rise_Å": 4.84, "kinetic_energy_along_the_normal_eV": 1.24, "binding_that_remains_eV": 0.22, "spare_eV": 1.03, "gained_by_changes_of_spin_state_eV": 0.01, "drift_of_the_total_energy_%_of_the_kick": -0.3}], "the_slowest_flight_that_left": {"about": "In r²SCAN, after the kick of 4.139 eV. The rise, the kinetic energy and the pull are along the normal, for the centre of mass of the kicked atoms with any ligands that hung on them, less any that have broken away. Their moment is that within the PAW spheres, which hold only part of it.", "columns": ["fs", "rise_Å", "kinetic_energy_eV", "the_cell's_potential_energy_eV", "pull_back_eV_per_Å", "moment_μB"], "rows": [[12.92, 0.59, 3.26, 0.79, 2.25, 0.0], [24.31, 1.03, 2.23, 1.49, 2.37, 0.0], [41.51, 1.53, 1.03, 2.05, 2.41, 0.0], [88.75, 2.01, 0.19, 2.81, -4.79, 0.0], [120.57, 2.55, 0.28, 2.98, 2.04, 0.0]], "hardest_pull_eV_per_Å": 2.5, "at_a_rise_of_Å": 1.83, "as_ClAl_comes_clear": {"angle_from_the_normal_deg": 41, "kinetic_energy_of_its_sideways_motion_eV": 0.13, "kinetic_energy_of_its_rotation_and_vibration_eV": 1.07, "kinetic_energy_of_the_slab_eV": 0.37, "largest_move_of_an_atom_of_the_slab_Å": 0.56}}, "least_energy_of_a_particle_that_could_give_the_kick": {"about": "By the kinematics of one elastic head-on collision, from the r²SCAN threshold. They hold only for one direct hit from behind the atom, as by an electron that has crossed a thin foil, and aren't thresholds for a plasma's ions.", "an_ion_eV": {"He": 11.0, "Ne": 4.36, "Ar": 4.04, "Kr": 4.82, "Xe": 6.01}, "an_electron_keV": 61.4}, "tests_of_the_method": {"The frozen removal energy in r²SCAN on a shifted 4×4 mesh": {"eV": 4.6, "difference_eV": 0.02, "difference_%": 0.5}}, "structure": {"about": "In Å, with atoms counted from 0.", "cell": [[9.77, 0.0, 0.0], [-4.885, 8.461, 0.0], [0.0, 0.0, 27.0]], "symbols": ["Al", "Al", "Al", "Al", "Al", "Al", "Al", "Al", "Al", "Al", "Al", "Al", "Al", "Al", "Al", "Al", "Al", "Al", "Al", "Al", "Al", "Al", "Al", "Al", "Al", "Al", "Al", "Al", "Al", "Al", "Al", "Al", "Al", "Al", "Al", "Al", "Al", "Al", "Al", "Al", "Al", "Al", "Al", "Al", "Al", "Al", "Al", "Al", "Al", "Al", "Al", "Al", "Al", "Al", "Al", "Al", "Al", "Al", "Al", "Al", "Cl", "Cl", "Cl"], "positions": [[-1.628, 2.82, 2.0], [-1.628, 5.64, 2.0], [-4.071, 7.051, 2.0], [0.814, 1.41, 2.0], [0.814, 4.23, 2.0], [3.256, 0.0, 2.0], [3.256, 2.82, 2.0], [3.256, 5.64, 2.0], [0.814, 7.051, 2.0], [5.699, 1.41, 2.0], [5.699, 4.23, 2.0], [8.141, 0.0, 2.0], [-0.814, 1.41, 4.303], [-0.814, 4.23, 4.303], [-3.256, 5.64, 4.303], [1.628, 0.0, 4.303], [1.628, 2.82, 4.303], [-0.814, 7.051, 4.303], [4.071, 1.41, 4.303], [4.071, 4.23, 4.303], [1.628, 5.64, 4.303], [6.513, 0.0, 4.303], [6.513, 2.82, 4.303], [4.071, 7.051, 4.303], [-0.016, -0.009, 6.633], [-0.028, 2.807, 6.67], [-2.45, 4.217, 6.661], [-2.439, 7.043, 6.674], [2.438, 1.393, 6.659], [-0.017, 5.63, 6.664], [4.882, 0.005, 6.697], [4.879, 2.81, 6.671], [2.425, 4.206, 6.662], [2.421, 7.052, 6.646], [7.307, 1.412, 6.696], [4.88, 5.629, 6.677], [-4.08, 7.038, 8.99], [0.83, 1.394, 9.013], [-1.652, 2.811, 9.12], [-1.647, 5.586, 9.047], [3.252, -0.01, 9.035], [0.808, 4.209, 9.026], [0.804, 7.016, 9.031], [5.686, 1.424, 9.128], [3.271, 2.793, 9.018], [3.244, 5.631, 8.985], [8.124, -0.002, 9.022], [5.706, 4.185, 9.038], [-3.313, 5.72, 11.3], [1.667, 0.032, 11.372], [-0.764, 1.36, 11.316], [-0.789, 4.2, 11.504], [-0.822, 7.019, 11.386], [1.674, 2.825, 11.368], [1.612, 5.628, 11.363], [6.543, -0.058, 11.339], [4.103, 1.393, 11.506], [4.05, 4.306, 11.271], [4.07, 7.063, 11.327], [7.165, 1.636, 13.408], [7.842, 0.496, 15.057], [4.954, 2.049, 13.766], [-1.833, 3.75, 13.746]], "held_atoms": [0, 1, 2, 3, 4, 5, 6, 7, 8, 9, 10, 11, 12, 13, 14, 15, 16, 17, 18, 19, 20, 21, 22, 23], "kicked_atoms": [60], "direction_of_the_kick": [0, 0, 1], "moves_of_over_0.2_Å_by_the_end_of_the_trial_at_4.139_eV": {"Al 38": [0.0, 0.02, 0.33], "Al 43": [0.02, 0.03, 0.37], "Al 51": [0.03, 0.0, 0.39], "Al 56": [0.0, -0.07, 0.41], "Al 59": [0.37, -0.79, 3.17], "Cl 60": [-1.15, 1.94, 2.5], "Cl 61": [-0.23, -0.4, 0.17], "Cl 62": [0.53, -0.07, 0.18]}}, "run_times": ["r²SCAN relaxation in VASP (63 atoms): 1,123 s on 32 vCPUs (AMD EPYC).", "single point in VASP (r²SCAN), 10 runs (61 to 63 atoms): 127 to 726 s each on 32 vCPUs (AMD EPYC, Intel Xeon).", "single points of a free atom or molecule in VASP, in several spin states (r²SCAN), 7 runs (1 to 2 atoms): 31 to 58 s each on 16 vCPUs (AMD EPYC, Intel Xeon).", "a leg of a r²SCAN trajectory in VASP, 9 runs (63 atoms): 464 to 5,688 s each on 32 vCPUs (AMD EPYC, Intel Xeon).", "single points in VASP (r²SCAN, r²SCAN+rVV10, PBEsol, RPBE), 2 runs (62 to 63 atoms): 179 to 320 s each on 32 vCPUs (Intel Xeon).", "single points of a free atom or molecule in VASP, in several spin states (r²SCAN, r²SCAN+rVV10, PBEsol, RPBE) (1 atoms): 41 s on 16 vCPUs (AMD EPYC).", "r²SCAN single point in VASP, with Bader's charges by critic2 (63 atoms): 154 s on 32 vCPUs (AMD EPYC)."]}